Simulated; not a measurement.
{"formula": "Ag2HfF6", "space_group": "P-62m", "property": "vacancy", "of": {"defect": "Hf vacancy", "charge": 0}, "method": {"name": "r²SCAN supercell, relaxed in a fixed cell", "program": "dft", "known_error": "In 25 pure metals the vacancy's energy was 0.3 eV from the measured one on average and up to 1.1 eV off, and five vacancies other than O's in compounds with a gap were 0.2 to 1.1 eV too low; no alloy or metallic compound was checked, and of magnetic compounds only two oxides, whose O vacancies were 0.3 and 0.9 eV too high."}, "notes": ["Only the neutral defect was calculated, though in a crystal with a gap a charged one may cost less.", "The values leave out spin–orbit coupling.", "The remaining notes are on the crystal's structure and ground state.", "r²SCAN puts Cu's and Ag's filled d levels too high, so such a compound's gap is typically 1 to 2 eV too narrow, and can close.", "With spin–orbit coupling a gap in r²SCAN is usually too narrow, so it needn't be nearer the real one than the gap without."], "caution": "The crystal's structure or ground state is in some doubt; see the notes after the results.", "structure": {"cell": {"a": 6.143, "c": 3.411}, "sites": [["Ag", "2c", "1/3", "2/3", 0], ["Hf", "1b", 0, 0, 0.5], ["F", "3f", 0.2279, 0, 0], ["F", "3g", 0.664, 0, 0.5]], "relaxed_in": "r²SCAN", "starting_structure": "a calculated one, made by putting other elements into a structure from the Materials Project or the Crystallography Open Database and relaxing it with the learned potential PET-OMat"}, "values": {"formation_energy_with_its_atom_put_in_its_element_eV": null, "element_as": null, "change_of_net_moment_muB": null}, "ground_state": {"method": "r²SCAN", "program": "dft", "energy_above_hull_meV_per_atom": 15, "magnetic_order": "none"}, "notes_on_the_results": {"notes": ["Its energy isn't settled. Of the 48 atoms over 5.0 Å away, it moves 1 by more than the 0.5 Å that is allowed. The largest such move is F's 0.56 Å, so the supercell may be too small for it, or the crystal unstable. In a supercell of 81 atoms that repeats every 10.2 Å, the calculation gave 15.93 eV for the vacancy, against hcp Hf (space group P6_3/mmc). The cell's net moment changed by 4.00 μB. A lone vacancy's energy in this crystal may be very different, so nothing here counts as a value. A learned potential (PET-OMat) gave DFT its first guess. Eight further starting structures for DFT had a new bond or two between the vacancy's anions, or one anion moved into the empty site. One of the first kind gave the lowest form, though those anions moved apart again.", "The remaining notes are on the crystal's structure and ground state.", "The crystal lies 15 meV per atom above another structure of this formula, one built by analogy with a form of K₂HfF₆, in space group C2/c."]}, "run_times": {"this_property": ["The learned potential PET-OMat, relaxations of a supercell with a vacancy (80 atoms, 1 defect position): 55 s on 16 vCPUs (Intel Xeon).", "r²SCAN relaxation in a fixed cell, 23 runs (2×2×2 k-mesh): from 22 s (80 atoms, 5 steps) to 3.2 min (80 atoms, 17 steps) on 16 vCPUs (AMD EPYC), summing to 30 min.", "r²SCAN single point, 47 runs (80 atoms, spin-polarised): from 21 s (2×2×2 k-mesh) to 4.7 min (3×3×3 k-mesh) on 16 vCPUs, summing to 55 min.", "r²SCAN single point, 2 runs (9 atoms): 7 s (72 k-points) and 9 s (243 k-points) on 4 vCPUs.", "Together these used 23 vCPU-hours.", "Its runs, timed or not, include those on the perfect crystal, but not any shared ones behind its element's energy."]}}